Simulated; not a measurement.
{"formula": "NbGe2", "space_group": "P6_222", "property": "plasma frequency and Fermi velocity", "method": {"name": "r²SCAN", "program": "The DFT code and BoltzTraP2 26.3.1", "known_error": "In our tests on 28 metals, its plasma frequencies missed the measured ones by 13% in the median and were mostly too high, most of all in the magnets Fe and FeSn, at 1.7 and 2.6 times the measured."}, "notes": ["BoltzTraP2 interpolated the bands from 126 irreducible k-points. The sums over the Fermi surface are at 300 K, without spin–orbit coupling. The plasma frequency is Drude's, unscreened. All electrons are taken to have one mean free path λ, which isn't calculated. Correlations that make electrons heavier are left out."], "structure": {"cell": {"a": 4.981, "c": 6.773}, "sites": [["Nb", "3c", 0.5, 0, 0], ["Ge", "6i", 0.1633, 0.3266, 0]], "relaxed_in": "r²SCAN", "starting_structure": "a calculated one from the Materials Project"}, "values": {"plasma_frequency_eV": 3.44, "rms_fermi_velocity_1e5_m_per_s": 3.81, "resistivity_times_mean_free_path_1e-16_ohm_m2": 17.8, "lowest_plasma_frequency_eV": 3.29, "highest_plasma_frequency_eV": 3.71, "resistivity_times_mean_free_path_along_best_axis_1e-16_ohm_m2": 17.6, "resistivity_times_mean_free_path_along_worst_axis_1e-16_ohm_m2": 18.1}, "ground_state": {"method": "r²SCAN", "program": "dft", "energy_above_hull_meV_per_atom": 0, "magnetic_order": "none"}, "notes_on_the_results": {"notes": ["The plasma frequency is 3.29 eV in the ab plane and 3.71 along c, with a root mean square of 3.44.", "The resistivity times λ is 17.6 × 10⁻¹⁶ Ω m² in the ab plane and 18.1 along c, with a harmonic mean of 17.8."]}, "run_times": {"this_property": ["r²SCAN single point with band energies, 2 runs (9 atoms, 384 k-points): 23 s (bands at 56 k-points) and 34 s (bands at 126 k-points) on 4 vCPUs (AMD EPYC).", "r²SCAN single point with band energies (9 atoms, 384 k-points, bands at 320 k-points): 26 s on 16 vCPUs (Intel Xeon).", "BoltzTraP2, band interpolation and Boltzmann transport, 2 runs (9 atoms): 7 s (3 bands, 126 irreducible k-points) and 8 s (4 bands, 56 irreducible k-points) on 4 vCPUs (AMD EPYC).", "Together these used 12 vCPU-minutes."]}}